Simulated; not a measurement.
{"subject": "Diffusion of one Co adatom on Ti(0001) under 1.5% of biaxial tension", "series": ["Adatoms on Ti(0001) under 1.5% of biaxial tension, in which the adatom changes", "Co adatoms on Ti(0001), under strain, in which the biaxial strain changes"], "substrate": "The cell has Ti₆₄ and one adatom, in 11.78 × 11.78 Å at 60°, and is 22.2 Å high. It was cut from the hcp crystal (a = 2.901 Å in PBEsol, and r²SCAN+rVV10's c/a of 1.580), with close-packed rows along x, and its lowest 32 atoms are held. In PBEsol the slab's moments of over 0.3 μB are all parallel. The clean slab was relaxed in each semilocal method, also from one random shake, which found nothing lower by over 0.02 eV. No other reconstruction was tried, whatever the real face does.", "method": {"PBEsol": "Plane-wave PAW in the DFT code, with a cutoff of 420 eV (the middle of a smooth one), 3 × 3 k-points centred on Γ, Gaussian smearing of 0.15 eV extrapolated to zero, and a dipole correction. Spin is collinear, with a free moment. Each site and saddle is converged to 0.03 eV/Å on DFT's own forces, and each saddle's DFT curvature along its path is negative or nearly zero, unless a doubt says otherwise. Forces had an SCF tolerance of 1e-6 eV an atom, which is looser than the default. Each energy had the default, and the program's search for lower electronic states. In a magnetic slab that search keeps the order of the slab's moments.", "r²SCAN+rVV10": "Converged in the same way at its own lattice constant (+0.9%), with a cutoff of 510 eV. PBEsol's points didn't give its barriers, so it had a search of its own, from those paths.", "RPBE": "Converged in the same way at its own lattice constant (+2.3%), with a cutoff of 420 eV. Its points began at PBEsol's, and it had no search of its own for other sites or paths.", "search": "The learned potential PET-OMat-S v1.0.0 and then PET-MAD-S v1.6.0, corrected to this case's 24 PBEsol points, proposed the structures. From 6 unlike places it found 1 site and traced 1 path between sites, and 1 exchange with one surface atom, of which DFT followed the lowest if it came within about 0.6 eV of the hops. Every energy here is DFT's, but which sites a saddle joins, and the stability of each point in other directions, rest on that corrected potential.", "left_out": "The energies have no zero-point or thermal part, and no spin–orbit coupling. The cell is neutral, and the surface has no defects but those named."}, "known_errors": ["No measurement on a strained, capped, alloyed or partly covered metal was compared. Against 87 measured barriers on flat faces, mostly of metals, r²SCAN+rVV10's median error is 26% (0.08 eV), more often too high than too low, which misses our mark of 20%. Between cases that share an adatom or a substrate and differ by over 0.1 eV, it has the right order in 169 of 186 pairs, with a mean error of 47% of the mean difference. The measurements have errors too, and those of different laboratories sometimes differ severalfold. On the 67 that all three have, the median errors are 25% in r²SCAN+rVV10, 26% in PBEsol and 19% in RPBE.", "Against 26 measured adsorption energies of metal atoms, nearly all on metals, r²SCAN+rVV10's median error is 26% (0.53 eV; always guessing the measured median gives 15%), and it binds too strongly in 21. That misses our mark of 10%.", "A harder search from other starts, begun on another potential, was made for 24 random cases of this sort. It changed none of 31 barriers by over 0.03 eV, and 2 more had a value in only one of the searches. Rearranged structures are only met by chance, and it met one over 0.1 eV below the usual search's lowest in 1 of those cases. In one its lowest site was 1.6 eV (20%) higher.", "In 15 random cases on flat metals, two more layers with a finer k-mesh and more vacuum changed barriers by a mean of 0.01 eV (2% of their mean size) and at most 0.03 eV, and adsorption energies by a mean of 0.04 eV (1% or less of their mean size) and at most 0.14 eV. In 1 case the larger cell gave no barrier. In one more the two cells' lowest sites were unlike structures, 2.8 eV apart.", "In 11 random cases on flat metals, a wider cell changed barriers by a mean of 0.01 eV (3% of their mean size) and at most 0.07 eV, and adsorption energies by a mean of 0.04 eV (1% of their mean size) and at most 0.11 eV. In one more the two cells' lowest sites were unlike structures, 1.1 eV apart."], "meanings": "An adsorption energy is from the clean slab and the free atom, and is negative where the atom binds. A barrier for hopping is the highest saddle on the lowest route that was found from the adatom's lowest site to a copy of it, less that site's energy. A structure counts as rearranged, and not as a site, if an atom of the slab has left its place, or if the adatom lies over 2 Å below where it would touch the slab from above (by covalent radii). In an exchange the adatom takes a surface atom's place, and that atom becomes the adatom. Its barrier also counts from the lowest site.", "doubts": ["Some of these results are doubtful; see the notes after them."], "energies_eV": {"barrier for hopping, in the easiest direction": {"PBEsol": 0.271, "r²SCAN+rVV10": 0.124, "RPBE": 0.217}, "barrier for exchange with a surface atom": {"PBEsol": 0.829, "RPBE": 1.17}, "adsorption energy": {"PBEsol": -5.749, "r²SCAN+rVV10": -4.097, "RPBE": -4.297}, "adsorption energy in the rearranged structure": {"PBEsol": -6.2}}, "agreement_between_methods": ["The barrier for hopping spans 0.147 eV among these 3 methods, or 72% of their mean size.", "The adsorption energy spans 1.652 eV among these 3 methods, or 35% of their mean size.", "Of the easiest hop and exchange, the easiest hop is lower in PBEsol and RPBE.", "They agree on the sign of each energy that more than one of them gives."], "rates_per_second": {"about": "At 25, 100, 250 and 400 °C, for crossing one copy of that saddle from the site that its barrier counts from, by transition-state theory with no tunnelling or recrossing. Every method takes PBEsol's prefactors, which treat the adatom alone, on a held slab, as a quantum harmonic oscillator. The prefactors haven't been checked against measurements, and an error of 0.1 eV in a barrier changes a rate 49-fold at 25 °C and 5.6-fold at 400 °C.", "hopping, in the easiest direction": {"prefactor": "3.2e12, 3.2e12, 3.2e12, 3.2e12 (from vibrations of 3.0, 3.0 and 7.4 THz at the site, and 3.0 and 7.1 THz across the saddle)", "note": "The barrier is under 3 kT from 250 °C in r²SCAN+rVV10. The motion is then no longer by separate hops, and the rate is only a scale.", "PBEsol": "8.4e7, 7.0e8, 7.8e9, 3.0e10", "r²SCAN+rVV10": "2.6e10, 6.8e10, 2.0e11, 3.8e11", "RPBE": "6.9e8, 3.8e9, 2.6e10, 7.5e10", "fastest_over_slowest": "3.1e2, 97, 26, 13"}, "exchange with a surface atom": {"prefactor": "3.2e12, 3.2e12, 3.2e12, 3.2e12 (assumed to be that for hopping in the easiest direction, so these rates may be tenfold off or more)", "PBEsol": "3.1e-2, 2.0e1, 3.3e4, 2.0e6", "RPBE": "5.4e-8, 5.0e-4, 1.7e1, 5.5e3", "fastest_over_slowest": "5.8e5, 4.0e4, 1.9e3, 3.6e2"}}, "routes_in_PBEsol": {"barrier for hopping, in the easiest direction": "Routes of this height span the whole plane. On the corrected potential one of them has 1 move, of 2.9 Å, and advances by (1.5, -2.5) Å.", "barrier for exchange with a surface atom": "On the corrected potential the Ti atom that is pushed out ends 1.8 Å from where the adatom was."}, "sites_and_saddles_in_PBEsol": {"lowest site": {"place": "an fcc hollow (above no atom of the second layer)", "nearest_neighbours_A": "2 Ti at 2.26, 1 Ti at 2.27", "height_over_the_clean_slab's_outermost_atom_A": 1.5, "most_displaced_atom_of_the_slab": "Ti, by 0.11 Å", "adatom's_Hirshfeld_moment_muB_along_the_top_layer's": -0.01, "change_in_the_work_function_eV": -0.06, "atoms_around_the_adatom_A": "Co 0.00 0.00 0.00; Ti 0.00 -1.64 -1.56; Ti -1.42 0.83 -1.55; Ti 1.43 0.83 -1.55; Ti -2.87 -1.65 -1.44; Ti 2.87 -1.65 -1.44; Ti 0.00 3.32 -1.44; Ti -1.50 -0.86 -3.70; Ti 1.50 -0.86 -3.70; Ti 0.00 1.73 -3.70"}, "saddle of the hop": {"energy_over_the_lowest_site_eV": 0.271, "place": "0.3 Å from an hcp hollow (above an atom of the second layer)", "nearest_neighbours_A": "1 Ti at 2.19, 2 Ti at 2.34", "height_over_the_clean_slab's_outermost_atom_A": 1.53, "most_displaced_atom_of_the_slab": "Ti, by 0.16 Å", "adatom's_Hirshfeld_moment_muB_along_the_top_layer's": -0.02, "change_in_the_work_function_eV": -0.05, "adatom's_rough_share_of_the_motion_along_the_path": 0.71, "atoms_around_the_adatom_A": "Co 0.00 0.00 0.00; Ti 0.00 1.39 -1.69; Ti 1.39 -1.11 -1.51; Ti -1.39 -1.11 -1.51; Ti -2.91 1.41 -1.41; Ti 2.91 1.41 -1.42; Ti 0.00 -0.35 -3.78; Ti 0.00 -3.74 -1.50"}, "saddle of the exchange": {"energy_over_the_lowest_site_eV": 0.829, "nearest_neighbours_A": "1 Ti at 2.11, 1 Ti at 2.22, 1 Ti at 2.42, 1 Ti at 2.44", "height_over_the_clean_slab's_outermost_atom_A": 0.47, "most_displaced_atom_of_the_slab": "Ti, by 0.85 Å", "adatom's_Hirshfeld_moment_muB_along_the_top_layer's": -0.01, "change_in_the_work_function_eV": 0.06, "adatom's_rough_share_of_the_motion_along_the_path": 0.62, "atoms_around_the_adatom_A": "Co 0.00 0.00 0.00; Ti -1.22 -1.69 -0.29; Ti 0.67 2.00 -0.70; Ti 1.89 -1.47 -0.31; Ti 0.45 -0.42 -2.36; Ti -2.28 1.11 -0.36; Ti -1.10 2.13 -2.64; Ti -2.48 -0.58 -2.54; Ti 3.38 1.20 -0.45; Ti -1.17 3.86 -0.50; Ti 2.16 2.14 -2.70; Ti 0.54 -4.02 -0.53; Ti -0.94 -3.07 -2.61"}, "end of the exchange": {"nearest_neighbours_A": "1 Ti at 2.08, 1 Ti at 2.40, 1 Ti at 2.44, 1 Ti at 2.47, 1 Ti at 2.49", "height_over_the_clean_slab's_outermost_atom_A": -0.37, "most_displaced_atom_of_the_slab": "Ti, by 1.56 Å, with its neighbours 1 Co at 2.08, 1 Ti at 2.78 Å", "place": "in the place of the atom that it pushed out", "adatom's_Hirshfeld_moment_muB_along_the_top_layer's": 0.0, "change_in_the_work_function_eV": -0.35, "atoms_around_the_adatom_A": "Co 0.00 0.00 0.00; Ti -0.36 -0.85 1.87; Ti 1.54 0.29 -1.82; Ti -1.57 0.28 -1.85; Ti -1.49 1.92 0.43; Ti 1.42 2.00 0.44; Ti -0.04 -2.10 -1.86; Ti 2.86 -0.53 0.39; Ti -2.88 -0.58 0.34; Ti 1.29 -2.74 0.34; Ti -1.44 -2.85 0.26; Ti -0.05 2.75 -1.70; Ti 2.97 -2.22 -1.76; Ti -0.05 -0.51 -4.10"}, "rearranged structure": {"energy_over_the_lowest_site_eV": -0.451, "place": "beneath the surface", "nearest_neighbours_A": "1 Ti at 2.24, 2 Ti at 2.28, 2 Ti at 2.39", "height_over_the_clean_slab's_outermost_atom_A": -0.42, "most_displaced_atom_of_the_slab": "Ti, by 1.24 Å, with its neighbours 1 Co at 2.24, 2 Ti at 2.73, 1 Ti at 2.84, 1 Ti at 2.85, 1 Ti at 2.93 Å", "adatom's_Hirshfeld_moment_muB_along_the_top_layer's": 0.0, "atoms_around_the_adatom_A": "Co 0.00 0.00 0.00; Ti -1.48 0.85 1.46; Ti 0.63 -2.13 0.52; Ti 2.16 0.52 0.52; Ti 0.66 1.35 -1.86; Ti -0.84 -1.25 -1.86; Ti -2.14 1.23 -1.37; Ti -2.26 -1.66 0.37; Ti 0.31 2.78 0.37; Ti 2.06 -1.19 -1.62; Ti -2.43 3.19 0.42; Ti -3.98 0.51 0.42; Ti 0.56 -3.75 -1.71; Ti 3.53 1.39 -1.71; Ti -0.89 0.51 -4.05"}}, "in_the_other_searches": {"r²SCAN+rVV10": {"lowest site": {"place": "0.2 Å from a bridge", "nearest_neighbours_A": "2 Ti at 2.26, 1 Ti at 2.67", "size_of_the_adatom's_moment_muB": 1.39}, "saddle of the easiest hop": {"place": "0.4 Å from an hcp hollow (above an atom of the second layer)", "nearest_neighbours_A": "1 Ti at 2.26, 2 Ti at 2.45", "size_of_the_adatom's_moment_muB": 1.71}}}, "clean_surface": {"work_function_eV": {"PBEsol": 4.42, "r²SCAN+rVV10": 4.02, "RPBE": 3.94}, "top_layer's_d_band_centre_from_the_Fermi_level_eV": {"PBEsol": {"Ti": 1.02}}, "largest_Hirshfeld_moment_of_an_atom_muB": {"PBEsol": 0.86, "r²SCAN+rVV10": 1.74, "RPBE": 1.25}}, "free_atom": {"moment_muB": {"PBEsol": 3.0, "r²SCAN+rVV10": 3.0, "RPBE": 3.0}}, "notes_on_the_results": {"doubts": ["The search met a structure in which the atom has gone beneath the surface, or displaced or reacted with its atoms, and which is 0.45 eV lower in PBEsol and 0.36 eV lower in r²SCAN+rVV10. So any barriers are those of a metastable adatom, and the barrier to that structure, which wasn't calculated, may be lower.", "The methods give the adatom unlike spins at its lowest site, with 0.0 μB in PBEsol, 1.4 μB in r²SCAN+rVV10 and 0.4 μB in RPBE."]}, "run_times": ["r²SCAN+rVV10 relaxation of a bulk metal in the DFT code (2 atoms): 12 s on 8 vCPUs (AMD EPYC).", "r²SCAN+rVV10 relaxation of a clean slab (64 atoms): 1,852 s on 16 vCPUs (AMD EPYC).", "PBEsol relaxation of a bulk metal in the DFT code (2 atoms): 9 s on 8 vCPUs (AMD EPYC).", "PBEsol relaxation of a clean slab, 2 runs (64 atoms): 82 to 551 s each on 16 vCPUs (Intel Xeon).", "search for sites and paths on the learned potential PET-OMat-S v1.0.0 (65 atoms): 52 s on 8 vCPUs (Intel Xeon).", "PBEsol single points that steer the search in the DFT code, 3 runs (65 atoms): 22 to 39 s each on one H100.", "search for sites and paths on the learned potential PET-MAD-S v1.6.0, corrected to the DFT points so far, 6 runs (65 atoms): 73 to 195 s each on 8 vCPUs (AMD EPYC, Intel Xeon).", "PBEsol points that settle a minimum, and its search for lower states, in the DFT code, 4 runs (65 atoms): 52 to 75 s each on one H100.", "PBEsol points that settle a saddle, and its search for lower states, in the DFT code, 2 runs (65 atoms): 57 to 75 s each on one H100.", "PBEsol single point of a clean slab, with the search for lower states, in the DFT code (64 atoms): 774 s on 16 vCPUs (Intel Xeon).", "PBEsol states of a free atom in the DFT code (1 atoms): 26 s on 8 vCPUs (AMD EPYC).", "PBEsol single points for the adatom's vibrations in the DFT code, 2 runs (65 atoms): 29 to 45 s each on one H100.", "r²SCAN+rVV10 single point of a clean slab, with the search for lower states, in the DFT code (64 atoms): 26 s on one H100.", "r²SCAN+rVV10 states of a free atom in the DFT code (1 atoms): 152 s on 8 vCPUs (AMD EPYC).", "r²SCAN+rVV10 points that settle a minimum, and its search for lower states, in the DFT code, 2 runs (65 atoms): 74 to 79 s each on one H100.", "r²SCAN+rVV10 points that settle a saddle, and its search for lower states, in the DFT code, 3 runs (65 atoms): 63 to 127 s each on one H100.", "r²SCAN+rVV10 single points that steer the search in the DFT code, 2 runs (65 atoms): 30 to 39 s each on one H100.", "RPBE relaxation of a bulk metal in the DFT code (2 atoms): 9 s on 8 vCPUs (AMD EPYC).", "RPBE relaxation of a clean slab, 2 runs (64 atoms): 195 to 760 s each on 16 vCPUs (Intel Xeon, Intel Xeon Platinum 8488C).", "RPBE single point of a clean slab, with the search for lower states, in the DFT code (64 atoms): 773 s on 16 vCPUs (AMD EPYC).", "RPBE states of a free atom in the DFT code (1 atoms): 30 s on 8 vCPUs (AMD EPYC).", "RPBE points that settle a minimum, and its search for lower states, in the DFT code, 2 runs (65 atoms): 69 to 72 s each on one H100.", "RPBE points that settle a saddle, and its search for lower states, in the DFT code, 2 runs (65 atoms): 54 to 58 s each on one H100."]}